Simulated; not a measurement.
{"formula": "P", "space_group": "Cmce", "property": "point defect", "of": {"defect": "N on P's site"}, "method": {"name": "HSE06 supercell at one k-point, with the atoms relaxed from where r²SCAN+rVV10 left them after a search in PBEsol, and corrected for its size, with r²SCAN+rVV10's changes of energy in a larger supercell of 96 atoms", "program": "VASP 6.6.1, with our DFT code for the band gap and the permittivities, our DFT code for the step to the valence-band top and the gap's change on relaxing, and pydefect 0.10.1 for the correction", "known_error": "This sort of defect wasn't checked systematically, but donors' levels deeper than 0.1 eV were 0.3 eV from measured ones on average, and anion vacancies' 0.5 eV; those tests had no larger supercell, no relaxation in the hybrid and no host whose gap r²SCAN closes. Any check of this hybrid's levels against measurement, here or in the notes, used r²SCAN's step from the supercell's highest filled level to the valence-band top. None was repeated with the hybrid's own step, which is used here. That step is calculated in our DFT code, and is taken to be the same in VASP."}, "notes": ["Charges from +2 to −2 were calculated, in a supercell of 48 atoms whose images lie 9.9 Å apart. There, at one mean-value k-point, away from Γ, VASP relaxed 15 defect structures with PBEsol, and then, with r²SCAN+rVV10, the best at each charge that the defect held. A relaxation stops, often at its first step in the second functional, once it is predicted to gain under 4 meV more in the first or 8 meV in the second, and that gain is counted. One that runs out of steps may have up to 50 meV left. The size correction (after Kumagai and Oba) uses a static permittivity of 7.0 to 13.4 by axis, from our DFT code's perturbation theory with r²SCAN. That functional gives this crystal next to no gap, so the permittivity is a rough one, from a coarse k-mesh that avoids the points of high symmetry, and with the response to a field in HSE06.", "Only the nearest neighbours are listed, so longer bonds may be left out."], "caution": "The crystal's structure or ground state is in some doubt; see the notes after the results.", "values": {"host_band_gap_eV": 0.54, "stable_charges": [0], "transition_levels": []}, "structure": {"cell": {"a": 3.302, "b": 10.695, "c": 4.467}, "sites": [["P", "8f", 0, 0.0991, 0.0851]], "relaxed_in": "r²SCAN+rVV10", "starting_structure": "a measured one from the Crystallography Open Database"}, "ground_state": {"method": "r²SCAN+rVV10", "program": "our DFT code", "energy_above_hull_meV_per_atom": 0, "magnetic_order": "none"}, "notes_on_the_results": {"notes": ["VASP then relaxed the perfect cell and three of the defect's structures in HSE06, on the same lattice but without dispersion forces. The perfect cell's atoms moved by up to 0.01 Å, which gained 0.04 eV, and the defect's structures were given the same moves beforehand. The valence-band top is the perfect cell's highest level, moved by HSE06's own step from its k-point to the true top. The gap of 0.54 eV is HSE06's by our DFT code on r²SCAN's structure, plus the 0.14 eV by which relaxing widened it in the crystal's own cell. The step from the perfect cell's highest filled level to the valence-band top is 0.75 eV, by two HSE06 runs in our DFT code: the relaxed perfect supercell at its one k-point, and the crystal's own cell on a k-mesh, with its atoms given that part of the supercell's moves which keeps the crystal's symmetry. Having only one k-point shifts that level, usually downwards through the exact exchange, and counting the step from it cancels that error.", "With r²SCAN+rVV10, VASP also relaxed the states that are stable or nearly so in a larger supercell, of 96 atoms whose images lie 13.3 Å apart, and corrected them likewise. That changed their energies by +0.01 eV at 0. HSE06 wasn't run in that cell, and its energies at those charges are given the same changes.", "The defect is neutral at every Fermi level, with no level found in the gap. No positive state was found to be stable in the gap. No negative state was found to be stable in the gap.", "Counting from the valence-band top, the study from r²SCAN+rVV10's energies, in HSE06's gap of 0.40 eV on r²SCAN's structure, has no level in the gap.", "At a charge of 0, it has 3 P at 1.77 Å, where P had 3 P at 2.22 Å, and lies 0.6 Å off the site.", "At a charge of −2 it can rearrange, but the best such structure that was found misses being stable by 0.74 eV where it comes nearest: it has 2 P at 1.62 Å, where P had 3 P at 2.22 Å, and lies 0.7 Å off the site.", "The defect's own relaxation in HSE06 gained 0.01 eV at 0, 0.02 eV at −1 and 0.02 eV at −2.", "The remaining notes are on the crystal's structure and ground state.", "The ground state's bands, in r²SCAN+rVV10, touch or overlap only slightly, and that functional can close a real gap."]}, "run_times": {"this_property": ["Our DFT code, r²SCAN single point, 2 runs (4 atoms): 2 s (144 k-points) and 6 s (2,646 k-points) on 4 vCPUs (AMD EPYC).", "Our DFT code, r²SCAN single point with band energies, 3 runs (4 atoms): from 3 s (576 k-points, bands at 4 k-points) to 6 s (576 k-points, bands at 429 k-points) on 4 vCPUs (AMD EPYC), summing to 12 s.", "Our DFT code, r²SCAN single point with band energies (4 atoms, 576 k-points, bands at 1,475 k-points): 5 s on 16 vCPUs (AMD EPYC).", "Our DFT code, HSE06 single point with band energies, 2 runs (4 atoms, 300 k-points): 18 s (bands at 2 k-points) and 21 s (bands at 4 k-points) on 16 vCPUs (AMD EPYC).", "Our DFT code, r²SCAN DFPT permittivity and Born charges with their ground state, stopped by an error (4 atoms, 135 k-points): 3 s on 16 vCPUs (AMD EPYC).", "Our DFT code, HSE06 DFPT permittivity and Born charges with their ground state (4 atoms, 135 k-points): 2.9 min on 16 vCPUs (AMD EPYC).", "Our DFT code, r²SCAN DFPT Γ-point phonons with their ground state (4 atoms, 135 k-points): 45 s on 4 vCPUs (AMD EPYC).", "pydefect, finite-size charge corrections, 18 runs: 1 to 3 s each on 4 vCPUs (AMD EPYC), summing to 36 s.", "Our DFT code, HSE06 single point of the perfect supercell for the step to the valence-band top (48 atoms, 1 k-point): 6 s on 16 vCPUs (Intel Xeon).", "Our DFT code, HSE06 single point with band edges, on the relaxed atoms, for the step to the valence-band top (4 atoms, 240 k-points): 6 s on 16 vCPUs (Intel Xeon).", "Our DFT code, HSE06 single point with band edges for the step to the valence-band top (4 atoms, 240 k-points): 45 s on 16 vCPUs (Intel Xeon).", "Its runs, timed or not, include those on the perfect crystal, and the semilocal search for the defect's structures."]}}